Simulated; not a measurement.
{"series": "Wet etching by HF, with 3 further water molecules: Sn(OH)–OSn(OH)₂CH₃, with OH or CH₃ on the centre", "what_changes": "the number of CH₃ groups on the centre", "about": "These values are gathered from the members' own records, and the series may have further members that aren't given here. A pair of members is compared in the methods that have both. The methods disagree on it if two put it in opposite orders, each by more than any stated margin, and it's otherwise too close to tell if one is within that margin. Signs are counted likewise. A percentage is null where the mean size is within the margin. Agreement between methods doesn't show that they're right.", "quantities": [{"quantity": "the free-energy barrier at 25 °C, in kJ/mol, as the largest rise from the separate reactants, their complex or an intermediate", "methods_and_checks": ["Each cluster is a free molecule, whose name gives the bond that breaks after a dash, or as atoms 1 and 2 of its SMILES, and one step's rate isn't a film's etch rate. The functionals' values are def2-TZVPD single points by PySCF 2.15.1, in SMD water unless another continuum is named, on B3LYP-D4's structures, which a learned potential proposed, and with B3LYP-D4's vibrations. Any CCSD(T) is Psi4 1.11's DLPNO, with MP2's correction to the basis limit and ωB97M-V's solvation. The separate reactants are the cluster alone, and the etchant with its waters, each at 1 mol/L but for water, which is pure. Every method's barrier is along the path whose top is the lowest found by ωB97M-V, though it may start from a minimum beside that path, and every method's highest free energy is on that same path, which needn't be the lowest by the other methods. These calculations missed their check against measurements. ωB97M-V's barriers are 13 kJ/mol (17%) off on average for molecules in water, and order 49 of 53 clearly different pairs rightly, but its differences are about as far off as the measured ones are large. Against films' etch rates it's 27 kJ/mol (30%) off for Si, Ge and their compounds, and 44 (54%) too low for metals' oxides. It orders only 24 of 35 clear pairs of films rightly, and wrongly makes nitride faster than silica in dilute HF, and Ge slower than Si in H₂O₂.", "A metal starts with at most four neighbours here, fewer than it has in many solids, and so may react far more easily than its film. Its levels include its uptake of water, which is taken to be fast, so they aren't like for like with a nonmetal's. It can take up only the case's own few waters, which it shares with any second metal, so it may still have too few."], "members": [{"member": "Sn(OH)₃–OSn(OH)₂CH₃", "note": "Binding first.", "ωB97M-V": 38.0, "PBE0-D3(BJ)": 36.6, "r²SCAN-D4": 38.1, "LC-ωPBE-D3(BJ)": 36.9, "ωB97M-V in C-PCM": 37.0}, {"member": "Sn(CH₃)(OH)₂–OSn(OH)₂CH₃", "note": "Binding first.", "ωB97M-V": 25.2, "r²SCAN-D4": 25.2, "LC-ωPBE-D3(BJ)": 26.2, "ωB97M-V in C-PCM": 27.6}, {"member": "Sn(CH₃)₂(OH)–OSn(OH)₂CH₃", "note": "Binding first.", "ωB97M-V": 28.6, "PBE0-D3(BJ)": 30.0, "r²SCAN-D4": 31.5, "LC-ωPBE-D3(BJ)": 27.4, "ωB97M-V in C-PCM": 34.7}]}, {"quantity": "the path's highest free energy above the separate reactants at 25 °C, in kJ/mol", "methods_and_checks": ["Each cluster is a free molecule, whose name gives the bond that breaks after a dash, or as atoms 1 and 2 of its SMILES, and one step's rate isn't a film's etch rate. The functionals' values are def2-TZVPD single points by PySCF 2.15.1, in SMD water unless another continuum is named, on B3LYP-D4's structures, which a learned potential proposed, and with B3LYP-D4's vibrations. Any CCSD(T) is Psi4 1.11's DLPNO, with MP2's correction to the basis limit and ωB97M-V's solvation. The separate reactants are the cluster alone, and the etchant with its waters, each at 1 mol/L but for water, which is pure. Every method's barrier is along the path whose top is the lowest found by ωB97M-V, though it may start from a minimum beside that path, and every method's highest free energy is on that same path, which needn't be the lowest by the other methods. These calculations missed their check against measurements. ωB97M-V's barriers are 13 kJ/mol (17%) off on average for molecules in water, and order 49 of 53 clearly different pairs rightly, but its differences are about as far off as the measured ones are large. Against films' etch rates it's 27 kJ/mol (30%) off for Si, Ge and their compounds, and 44 (54%) too low for metals' oxides. It orders only 24 of 35 clear pairs of films rightly, and wrongly makes nitride faster than silica in dilute HF, and Ge slower than Si in H₂O₂.", "A metal starts with at most four neighbours here, fewer than it has in many solids, and so may react far more easily than its film. Its levels include its uptake of water, which is taken to be fast, so they aren't like for like with a nonmetal's. It can take up only the case's own few waters, which it shares with any second metal, so it may still have too few."], "members": [{"member": "Sn(OH)₃–OSn(OH)₂CH₃", "ωB97M-V": -19.6, "r²SCAN-D4": -26.7, "LC-ωPBE-D3(BJ)": -13.7, "ωB97M-V in C-PCM": -27.3}, {"member": "Sn(CH₃)(OH)₂–OSn(OH)₂CH₃", "ωB97M-V": -8.7, "r²SCAN-D4": -11.4, "LC-ωPBE-D3(BJ)": -5.8, "ωB97M-V in C-PCM": -13.2}, {"member": "Sn(CH₃)₂(OH)–OSn(OH)₂CH₃", "ωB97M-V": -0.1, "PBE0-D3(BJ)": 5.4, "r²SCAN-D4": -10.4, "LC-ωPBE-D3(BJ)": 1.1, "ωB97M-V in C-PCM": -6.3}]}, {"quantity": "the free energy of the whole reaction with the neutral reagent, between separate molecules with no explicit water at 25 °C, in kJ/mol", "methods_and_checks": ["Each cluster is a free molecule, whose name gives the bond that breaks after a dash, or as atoms 1 and 2 of its SMILES, and one step's rate isn't a film's etch rate. The functionals' values are def2-TZVPD single points by PySCF 2.15.1, in SMD water unless another continuum is named, on B3LYP-D4's structures, which a learned potential proposed, and with B3LYP-D4's vibrations. Any CCSD(T) is Psi4 1.11's DLPNO, with MP2's correction to the basis limit and ωB97M-V's solvation. The separate reactants are the cluster alone, and the etchant with its waters, each at 1 mol/L but for water, which is pure.", "Against eight measured equilibria, ωB97M-V's net reactions are 28 kJ/mol (109%) too favourable for the four in which HF replaces a borate's OH, and 6 (47%) off on average for the rest.", "Against the NBS tables (Wagman et al., J. Phys. Chem. Ref. Data 11, Suppl. 2, 1982), ωB97M-V in SMD hydrates a lone HF 14 kJ/mol (43%) too weakly, and a water 4 kJ/mol (16%) too strongly, which by itself makes the side with HF too high."], "members": [{"member": "Sn(OH)₃–OSn(OH)₂CH₃", "ωB97M-V": -31.3, "PBE0-D3(BJ)": -28.5, "r²SCAN-D4": -31.0, "LC-ωPBE-D3(BJ)": -32.2, "CCSD(T)": -22.8, "ωB97M-V in C-PCM": -22.8}, {"member": "Sn(CH₃)(OH)₂–OSn(OH)₂CH₃", "ωB97M-V": -47.1, "PBE0-D3(BJ)": -45.8, "r²SCAN-D4": -46.9, "LC-ωPBE-D3(BJ)": -49.8, "CCSD(T)": -39.0, "ωB97M-V in C-PCM": -39.1}, {"member": "Sn(CH₃)₂(OH)–OSn(OH)₂CH₃", "ωB97M-V": -50.5, "PBE0-D3(BJ)": -47.9, "r²SCAN-D4": -50.7, "LC-ωPBE-D3(BJ)": -50.4, "CCSD(T)": -41.8, "ωB97M-V in C-PCM": -45.0}], "agreement": {"margin": 4.0, "all methods": {"on_each_member's_sign": {"agree": 3, "disagree": 0}, "on_each_pair's_order": {"agree": 2, "disagree": 0, "too_close_to_tell": 1}}, "PBE0-D3(BJ) against ωB97M-V": {"on_each_member's_sign": {"agree": 3, "disagree": 0}, "on_each_pair's_order": {"agree": 2, "disagree": 0, "too_close_to_tell": 1}, "mean_difference": 2.23, "mean_absolute_difference_as_percent_of_the_mean_size": 5.2, "mean_absolute_difference_in_changes_between_members_as_percent_of_their_mean_size": 7.8}, "r²SCAN-D4 against ωB97M-V": {"on_each_member's_sign": {"agree": 3, "disagree": 0}, "on_each_pair's_order": {"agree": 2, "disagree": 0, "too_close_to_tell": 1}, "mean_difference": 0.1, "mean_absolute_difference_as_percent_of_the_mean_size": 0.5, "mean_absolute_difference_in_changes_between_members_as_percent_of_their_mean_size": 2.6}, "LC-ωPBE-D3(BJ) against ωB97M-V": {"on_each_member's_sign": {"agree": 3, "disagree": 0}, "on_each_pair's_order": {"agree": 2, "disagree": 0, "too_close_to_tell": 1}, "mean_difference": -1.17, "mean_absolute_difference_as_percent_of_the_mean_size": 2.9, "mean_absolute_difference_in_changes_between_members_as_percent_of_their_mean_size": 14.6}, "CCSD(T) against ωB97M-V": {"on_each_member's_sign": {"agree": 3, "disagree": 0}, "on_each_pair's_order": {"agree": 2, "disagree": 0, "too_close_to_tell": 1}, "mean_difference": 8.43, "mean_absolute_difference_as_percent_of_the_mean_size": 19.6, "mean_absolute_difference_in_changes_between_members_as_percent_of_their_mean_size": 3.1}, "ωB97M-V in C-PCM against ωB97M-V": {"on_each_member's_sign": {"agree": 3, "disagree": 0}, "on_each_pair's_order": {"agree": 2, "disagree": 0, "too_close_to_tell": 1}, "mean_difference": 7.33, "mean_absolute_difference_as_percent_of_the_mean_size": 17.1, "mean_absolute_difference_in_changes_between_members_as_percent_of_their_mean_size": 15.6}}}]}